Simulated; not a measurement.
{"formula": "Na3Mg(CO3)(PO4)", "space_group": "P2_1/m", "property": "Bader charges", "method": {"name": "r²SCAN, with Bader's analysis of the density", "program": "our DFT code", "known_error": "In our tests on over 100 crystals, our DFT code's and VASP's mean charges of an element differed by 0.01 e in the median, and by about 0.3 e at most, in perchlorates, where our DFT code's match a calculation with all the electrons."}, "notes": ["Sites are numbered by element in the order of the structure's list, and are given only where an element's atoms differ by 0.05 e or more.", "A Bader charge is not an oxidation state: in a salt it's usually smaller, and in an alloy it also counts how the atoms share the space.", "Our own script averages the atoms' charges, and gives any maximum of the density on a bond between two like atoms of a non-metal or metalloid to those atoms.", "The remaining notes are on the crystal's structure and ground state.", "The gap in r²SCAN is typically 20 to 30% too narrow, by our tests."], "caution": "The crystal's structure or ground state is in some doubt; see the notes after the results.", "structure": {"cell": {"a": 5.126, "b": 6.606, "c": 8.805, "beta": 90.31}, "sites": [["Na", "2e", 0.2367, 0.25, 0.0815], ["Na", "4f", 0.2517, 0.505, 0.7349], ["Mg", "2e", 0.7834, 0.25, 0.6467], ["C", "2e", 0.7313, 0.25, 0.936], ["P", "2e", 0.2939, 0.25, 0.415], ["O", "2e", 0.1503, 0.25, 0.5674], ["O", "2e", 0.5268, 0.25, 0.8499], ["O", "2e", 0.5914, 0.25, 0.4467], ["O", "2e", 0.7104, 0.25, 0.0812], ["O", "2e", 0.9576, 0.25, 0.8728], ["O", "4f", 0.2231, 0.0623, 0.3189]], "relaxed_in": "r²SCAN", "starting_structure": "a calculated one from the Materials Project"}, "values": {"mean_charges_e": {"Na": 0.89, "Mg": 1.77, "C": 2.34, "P": 3.88, "O": -1.52}, "charges_of_unlike_sites_e": {"O1": -1.63, "O2": -1.38, "O3": -1.64, "O4": -1.38, "O5": -1.37, "O6": -1.63}, "mean_basin_volumes_Å3": {"Na": 8.4, "Mg": 4.8, "C": 3.5, "P": 2.8, "O": 16.1}}, "ground_state": {"method": "r²SCAN", "program": "our DFT code", "energy_above_hull_meV_per_atom": 0, "magnetic_order": "none"}, "notes_on_the_results": {"notes": ["The remaining notes are on the crystal's structure and ground state.", "Learned potentials relaxed some other structures of this formula and put them higher, and DFT didn't calculate them, so one may still be lower."]}, "run_times": {"this_property": ["Our DFT code, r²SCAN single point with Bader charges (26 atoms, 120 k-points): 20 s on 16 vCPUs (AMD EPYC)."]}}